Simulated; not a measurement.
{"material": "amorphous Nb₀.₈Ge₀.₂O₂.₄ on 4H-SiC", "family": "amorphous insulators on GaN and silicon carbide", "design": {"channel": "4H-SiC", "host": "Nb", "guest": "Ge", "share": 0.2, "nitrogen": 0}, "what": "one periodic stack of amorphous Nb₀.₈Ge₀.₂O₂.₄ and 4H-SiC(0001), with two interfaces", "formula": "Nb24C120Ge6H24O84Si120", "method": "Quenched from the melt with the learned potential PET-MAD, and partly relaxed in r²SCAN with the channel's inner planes held. The barriers use this stack's line-up, HSE06 edges for the channel, and dielectric-dependent PBE0 edges for the vibrating glass. The channel is two mirrored halves, whose backs are capped with hydrogen and face each other across a gap.", "check_against_measurements": {"summary": "Barriers for holes were compared with 18 photoemission values from three groups, mostly of simple oxides on GaN. A change of insulator within one group's values was 0.63 eV off, against 1.03 eV for predicting no change, but among the metal oxides alone it was hardly better than predicting no change. Barriers for electrons failed the same check (1.6 eV off, no better than no change), and oxynitrides, the interface's own dipole and the other properties are unchecked.", "properties": {"barrier for holes": {"bar": "missed, with an error in a change of 0.63 eV, where 0.5 was allowed and predicting no change gives 1.03", "least_change_taken_as_resolved": "0.65 eV"}}, "failed": {"barrier for electrons": "an error in a change of 1.63 eV, against a bar of 0.50 and 1.60 for predicting no change"}}, "known_limit": "Against 12 measured cases on GaN and SiC, ten of this method's conduction edges were within about 0.8 eV, as often high as low. MgO's was about 3 eV too low, and that of an oxide of Al and Ti 1.5 eV too high. So a change in the barrier for electrons between insulators was no better than predicting none.", "caveats": ["By our own rule, a cell is partly crystallised if its cations' strongest Bragg peak is over half a perfect crystal's. Glassy ones have 0.15 to 0.4 of it, and some lie between.", "The hybrid's gaps of these glasses can miss those of real films by about 2 eV either way. Silica's is 9.9 eV against a measured 8.9 (Afanas'ev and Stesmans, 2000), and MgO's barriers on GaN are 2.3 eV for holes and 0.1 for electrons, against a measured 1.2 and 2.8 (Supardan and colleagues, 2019)."], "quench_ps": 14.4, "partly_crystallised": false, "strongest_bragg_peak_of_the_cations": 0.25, "barriers_ev": {"electrons": 0.174, "holes": 2.314}, "r2scan_gap_at_one_k_point_ev": 1.782, "largest_force_left_ev_angstrom": 3.093, "structure_from_learned_potential": {"lattice_angstrom": [[9.228, 5.328, 0.0], [-9.228, 5.328, 0.0], [0.0, 0.0, 51.468]], "sites_fractional": [["Si", 0.9996, 0.4989, 0.5334], ["Si", 0.1609, 0.8364, 0.5342], ["Si", 0.9992, 0.0005, 0.5311], ["Si", 0.168, 0.332, 0.5303], ["Si", 0.3305, 0.6658, 0.5324], ["Si", 0.3367, 0.1705, 0.5327], ["Si", 0.4999, 0.4965, 0.533], ["Si", 0.6632, 0.8355, 0.5337], ["Si", 0.4973, 0.9984, 0.5325], ["Si", 0.666, 0.3326, 0.5327], ["Si", 0.8359, 0.6748, 0.5338], ["Si", 0.8328, 0.1674, 0.5302], ["C", 0.1641, 0.6682, 0.5216], ["C", 0.331, 0.9998, 0.5212], ["C", 0.168, 0.1666, 0.5199], ["C", 0.3346, 0.5011, 0.5201], ["C", 0.497, 0.8319, 0.5205], ["C", 0.5026, 0.334, 0.5196], ["C", 0.6655, 0.6685, 0.5217], ["C", 0.8306, 0.999, 0.5201], ["C", 0.6642, 0.1664, 0.5199], ["C", 0.8337, 0.5022, 0.5221], ["C", 0.9991, 0.8348, 0.5193], ["C", 0.0013, 0.335, 0.5195], ["Si", 0.1659, 0.6672, 0.4842], ["Si", 0.3325, 0.9997, 0.4841], ["Si", 0.1672, 0.1664, 0.4833], ["Si", 0.3341, 0.5006, 0.4835], ["Si", 0.4994, 0.8327, 0.4837], ["Si", 0.5007, 0.3334, 0.4834], ["Si", 0.6666, 0.6672, 0.4843], ["Si", 0.8324, 0.999, 0.4834], ["Si", 0.6655, 0.1666, 0.4834], ["Si", 0.8335, 0.5007, 0.4843], ["Si", 0.9999, 0.8332, 0.4834], ["Si", 0.0004, 0.3341, 0.4831], ["C", 0.1667, 0.5, 0.4714], ["C", 0.3333, 0.8333, 0.4714], ["C", 0.1667, 1.0, 0.4714], ["C", 0.3333, 0.3333, 0.4714], ["C", 0.5, 0.6667, 0.4714], ["C", 0.5, 0.1667, 0.4714], ["C", 0.6667, 0.5, 0.4714], ["C", 0.8333, 0.8333, 0.4714], ["C", 0.6667, 1.0, 0.4714], ["C", 0.8333, 0.3333, 0.4714], ["C", 0.0, 0.6667, 0.4714], ["C", 0.0, 0.1667, 0.4714], ["Si", 0.1667, 0.5, 0.4346], ["Si", 0.3333, 0.8333, 0.4346], ["Si", 0.1667, 1.0, 0.4346], ["Si", 0.3333, 0.3333, 0.4346], ["Si", 0.5, 0.6667, 0.4346], ["Si", 0.5, 0.1667, 0.4346], ["Si", 0.6667, 0.5, 0.4346], ["Si", 0.8333, 0.8333, 0.4346], ["Si", 0.6667, 1.0, 0.4346], ["Si", 0.8333, 0.3333, 0.4346], ["Si", 0.0, 0.6667, 0.4346], ["Si", 0.0, 0.1667, 0.4346], ["C", 0.1667, 0.6667, 0.4224], ["C", 0.3333, 0.0, 0.4224], ["C", 0.1667, 0.1667, 0.4224], ["C", 0.3333, 0.5, 0.4224], ["C", 0.5, 0.8333, 0.4224], ["C", 0.5, 0.3333, 0.4224], ["C", 0.6667, 0.6667, 0.4224], ["C", 0.8333, 0.0, 0.4224], ["C", 0.6667, 0.1667, 0.4224], ["C", 0.8333, 0.5, 0.4224], ["C", 0.0, 0.8333, 0.4224], ["C", 0.0, 0.3333, 0.4224], ["Si", 0.1667, 0.6667, 0.3857], ["Si", 0.3333, 0.0, 0.3857], ["Si", 0.1667, 0.1667, 0.3857], ["Si", 0.3333, 0.5, 0.3857], ["Si", 0.5, 0.8333, 0.3857], ["Si", 0.5, 0.3333, 0.3857], ["Si", 0.6667, 0.6667, 0.3857], ["Si", 0.8333, 0.0, 0.3857], ["Si", 0.6667, 0.1667, 0.3857], ["Si", 0.8333, 0.5, 0.3857], ["Si", 0.0, 0.8333, 0.3857], ["Si", 0.0, 0.3333, 0.3857], ["C", 1.0, 0.5, 0.3736], ["C", 0.1667, 0.8333, 0.3736], ["C", 0.0, 0.0, 0.3736], ["C", 0.1667, 0.3333, 0.3736], ["C", 0.3333, 0.6667, 0.3736], ["C", 0.3333, 0.1667, 0.3736], ["C", 0.5, 0.5, 0.3736], ["C", 0.6667, 0.8333, 0.3736], ["C", 0.5, 1.0, 0.3736], ["C", 0.6667, 0.3333, 0.3736], ["C", 0.8333, 0.6667, 0.3736], ["C", 0.8333, 0.1667, 0.3736], ["Si", 1.0, 0.5, 0.3368], ["Si", 0.1667, 0.8333, 0.3368], ["Si", 0.0, 0.0, 0.3368], ["Si", 0.1667, 0.3333, 0.3368], ["Si", 0.3333, 0.6667, 0.3368], ["Si", 0.3333, 0.1667, 0.3368], ["Si", 0.5, 0.5, 0.3368], ["Si", 0.6667, 0.8333, 0.3368], ["Si", 0.5, 1.0, 0.3368], ["Si", 0.6667, 0.3333, 0.3368], ["Si", 0.8333, 0.6667, 0.3368], ["Si", 0.8333, 0.1667, 0.3368], ["C", 0.1667, 0.6667, 0.3245], ["C", 0.3333, 0.0, 0.3245], ["C", 0.1667, 0.1667, 0.3245], ["C", 0.3333, 0.5, 0.3245], ["C", 0.5, 0.8333, 0.3245], ["C", 0.5, 0.3333, 0.3245], ["C", 0.6667, 0.6667, 0.3245], ["C", 0.8333, 0.0, 0.3245], ["C", 0.6667, 0.1667, 0.3245], ["C", 0.8333, 0.5, 0.3245], ["C", 0.0, 0.8333, 0.3245], ["C", 0.0, 0.3333, 0.3245], ["H", 0.1667, 0.6667, 0.3037], ["H", 0.3333, 0.0, 0.3037], ["H", 0.1667, 0.1667, 0.3037], ["H", 0.3333, 0.5, 0.3037], ["H", 0.5, 0.8333, 0.3037], ["H", 0.5, 0.3333, 0.3037], ["H", 0.6667, 0.6667, 0.3037], ["H", 0.8333, 0.0, 0.3037], ["H", 0.6667, 0.1667, 0.3037], ["H", 0.8333, 0.5, 0.3037], ["H", 0.0, 0.8333, 0.3037], ["H", 0.0, 0.3333, 0.3037], ["Si", 0.0036, 0.5055, 0.9986], ["Si", 0.1703, 0.8409, 0.9991], ["Si", 0.0037, 0.0038, 0.9991], ["Si", 0.1662, 0.3346, 0.9992], ["Si", 0.3386, 0.6747, 0.9994], ["Si", 0.3368, 0.1703, 0.9998], ["Si", 0.501, 0.5034, 0.9999], ["Si", 0.666, 0.8366, 0.9994], ["Si", 0.5034, 0.0058, 0.9997], ["Si", 0.6696, 0.3357, 0.0003], ["Si", 0.833, 0.6672, 0.9992], ["Si", 0.8384, 0.1689, 0.9992], ["C", 0.1689, 0.6717, 0.0115], ["C", 0.3364, 0.0039, 0.0127], ["C", 0.1693, 0.1698, 0.0124], ["C", 0.334, 0.503, 0.0115], ["C", 0.5025, 0.8392, 0.0129], ["C", 0.5024, 0.3374, 0.0125], ["C", 0.6678, 0.6693, 0.0122], ["C", 0.8359, 0.0016, 0.012], ["C", 0.6712, 0.1697, 0.0122], ["C", 0.8364, 0.5033, 0.012], ["C", 0.9999, 0.8346, 0.0116], ["C", 0.0018, 0.338, 0.012], ["Si", 0.167, 0.6676, 0.0482], ["Si", 0.3338, 0.0003, 0.0487], ["Si", 0.167, 0.1671, 0.0486], ["Si", 0.3332, 0.5003, 0.0483], ["Si", 0.5004, 0.8345, 0.0488], ["Si", 0.5001, 0.3339, 0.0487], ["Si", 0.667, 0.6673, 0.0486], ["Si", 0.8338, 0.0002, 0.0484], ["Si", 0.6676, 0.1668, 0.0486], ["Si", 0.8342, 0.5006, 0.0485], ["Si", 0.9998, 0.8335, 0.0483], ["Si", 0.0002, 0.3343, 0.0484], ["C", 0.1667, 0.5, 0.061], ["C", 0.3333, 0.8333, 0.061], ["C", 0.1667, 1.0, 0.061], ["C", 0.3333, 0.3333, 0.061], ["C", 0.5, 0.6667, 0.061], ["C", 0.5, 0.1667, 0.061], ["C", 0.6667, 0.5, 0.061], ["C", 0.8333, 0.8333, 0.061], ["C", 0.6667, 1.0, 0.061], ["C", 0.8333, 0.3333, 0.061], ["C", 0.0, 0.6667, 0.061], ["C", 0.0, 0.1667, 0.061], ["Si", 0.1667, 0.5, 0.0978], ["Si", 0.3333, 0.8333, 0.0978], ["Si", 0.1667, 1.0, 0.0978], ["Si", 0.3333, 0.3333, 0.0978], ["Si", 0.5, 0.6667, 0.0978], ["Si", 0.5, 0.1667, 0.0978], ["Si", 0.6667, 0.5, 0.0978], ["Si", 0.8333, 0.8333, 0.0978], ["Si", 0.6667, 1.0, 0.0978], ["Si", 0.8333, 0.3333, 0.0978], ["Si", 0.0, 0.6667, 0.0978], ["Si", 0.0, 0.1667, 0.0978], ["C", 0.1667, 0.6667, 0.1101], ["C", 0.3333, 0.0, 0.1101], ["C", 0.1667, 0.1667, 0.1101], ["C", 0.3333, 0.5, 0.1101], ["C", 0.5, 0.8333, 0.1101], ["C", 0.5, 0.3333, 0.1101], ["C", 0.6667, 0.6667, 0.1101], ["C", 0.8333, 0.0, 0.1101], ["C", 0.6667, 0.1667, 0.1101], ["C", 0.8333, 0.5, 0.1101], ["C", 0.0, 0.8333, 0.1101], ["C", 0.0, 0.3333, 0.1101], ["Si", 0.1667, 0.6667, 0.1468], ["Si", 0.3333, 0.0, 0.1468], ["Si", 0.1667, 0.1667, 0.1468], ["Si", 0.3333, 0.5, 0.1468], ["Si", 0.5, 0.8333, 0.1468], ["Si", 0.5, 0.3333, 0.1468], ["Si", 0.6667, 0.6667, 0.1468], ["Si", 0.8333, 0.0, 0.1468], ["Si", 0.6667, 0.1667, 0.1468], ["Si", 0.8333, 0.5, 0.1468], ["Si", 0.0, 0.8333, 0.1468], ["Si", 0.0, 0.3333, 0.1468], ["C", 1.0, 0.5, 0.1589], ["C", 0.1667, 0.8333, 0.1589], ["C", 0.0, 0.0, 0.1589], ["C", 0.1667, 0.3333, 0.1589], ["C", 0.3333, 0.6667, 0.1589], ["C", 0.3333, 0.1667, 0.1589], ["C", 0.5, 0.5, 0.1589], ["C", 0.6667, 0.8333, 0.1589], ["C", 0.5, 1.0, 0.1589], ["C", 0.6667, 0.3333, 0.1589], ["C", 0.8333, 0.6667, 0.1589], ["C", 0.8333, 0.1667, 0.1589], ["Si", 1.0, 0.5, 0.1957], ["Si", 0.1667, 0.8333, 0.1957], ["Si", 0.0, 0.0, 0.1957], ["Si", 0.1667, 0.3333, 0.1957], ["Si", 0.3333, 0.6667, 0.1957], ["Si", 0.3333, 0.1667, 0.1957], ["Si", 0.5, 0.5, 0.1957], ["Si", 0.6667, 0.8333, 0.1957], ["Si", 0.5, 1.0, 0.1957], ["Si", 0.6667, 0.3333, 0.1957], ["Si", 0.8333, 0.6667, 0.1957], ["Si", 0.8333, 0.1667, 0.1957], ["C", 0.1667, 0.6667, 0.2079], ["C", 0.3333, 0.0, 0.2079], ["C", 0.1667, 0.1667, 0.2079], ["C", 0.3333, 0.5, 0.2079], ["C", 0.5, 0.8333, 0.2079], ["C", 0.5, 0.3333, 0.2079], ["C", 0.6667, 0.6667, 0.2079], ["C", 0.8333, 0.0, 0.2079], ["C", 0.6667, 0.1667, 0.2079], ["C", 0.8333, 0.5, 0.2079], ["C", 0.0, 0.8333, 0.2079], ["C", 0.0, 0.3333, 0.2079], ["H", 0.1667, 0.6667, 0.2287], ["H", 0.3333, 0.0, 0.2287], ["H", 0.1667, 0.1667, 0.2287], ["H", 0.3333, 0.5, 0.2287], ["H", 0.5, 0.8333, 0.2287], ["H", 0.5, 0.3333, 0.2287], ["H", 0.6667, 0.6667, 0.2287], ["H", 0.8333, 0.0, 0.2287], ["H", 0.6667, 0.1667, 0.2287], ["H", 0.8333, 0.5, 0.2287], ["H", 0.0, 0.8333, 0.2287], ["H", 0.0, 0.3333, 0.2287], ["O", 0.9349, 0.6099, 0.6561], ["O", 0.6349, 0.2544, 0.8152], ["Nb", 0.3455, 0.0249, 0.627], ["O", 0.6136, 0.9483, 0.8234], ["Nb", 0.02, 0.7715, 0.8854], ["O", 0.0082, 0.3376, 0.6048], ["O", 0.4398, 0.9701, 0.8635], ["Ge", 0.0056, 0.0603, 0.64], ["O", 0.6632, 0.3273, 0.5658], ["O", 0.5924, 0.3846, 0.9255], ["O", 0.3167, 0.0736, 0.8232], ["O", 0.6675, 0.7585, 0.6669], ["O", 0.9476, 0.5913, 0.9072], ["O", 0.249, 0.8885, 0.6592], ["Nb", 0.7696, 0.8832, 0.8955], ["O", 0.0741, 0.41, 0.6607], ["O", 0.1005, 0.7249, 0.8574], ["O", 0.8036, 0.4031, 0.6161], ["O", 0.4348, 0.6483, 0.8011], ["Ge", 0.4804, 0.2001, 0.7293], ["Nb", 0.5776, 0.7494, 0.7374], ["O", 0.6716, 0.6906, 0.9199], ["O", 0.5209, 0.8335, 0.7615], ["O", 0.8574, 0.1671, 0.9681], ["Nb", 0.8291, 0.8869, 0.6855], ["O", 0.4356, 0.7774, 0.713], ["Nb", 0.5496, 0.1895, 0.9404], ["O", 0.8271, 0.0017, 0.8664], ["O", 0.5989, 0.4681, 0.6071], ["Nb", 0.1839, 0.4768, 0.5847], ["O", 0.3001, 0.8033, 0.8198], ["O", 0.1721, 0.8638, 0.9681], ["O", 0.7094, 0.1065, 0.6064], ["O", 0.5237, 0.2507, 0.7602], ["Nb", 0.7586, 0.5385, 0.6287], ["O", 0.0067, 0.5167, 0.9671], ["Nb", 0.4616, 0.8494, 0.8001], ["O", 0.1638, 0.7423, 0.6999], ["O", 0.85, 0.7691, 0.8781], ["Nb", 0.2712, 0.9241, 0.8475], ["O", 0.4948, 0.4745, 0.5643], ["O", 0.4586, 0.192, 0.6074], ["O", 0.6517, 0.832, 0.9684], ["Nb", 0.3041, 0.3934, 0.7252], ["O", 0.3421, 0.2319, 0.7164], ["Ge", 0.5049, 0.3299, 0.5822], ["O", 0.6669, 0.3332, 0.9691], ["Nb", 0.4881, 0.3281, 0.6783], ["O", 0.4209, 0.0266, 0.7157], ["O", 0.4774, 0.571, 0.7174], ["O", 0.6531, 0.852, 0.5656], ["Nb", 0.2325, 0.4229, 0.6515], ["O", 0.1394, 0.3706, 0.7159], ["O", 0.2869, 0.4944, 0.6136], ["O", 0.177, 0.3373, 0.5628], ["O", 0.3423, 0.382, 0.6785], ["O", 0.2208, 0.6446, 0.9218], ["O", 0.0652, 0.8653, 0.9199], ["Ge", 0.5005, 0.8262, 0.9471], ["O", 0.5086, 0.5105, 0.9679], ["O", 0.4703, 0.3845, 0.8006], ["Nb", 0.5779, 0.926, 0.5924], ["O", 0.8643, 0.0147, 0.9219], ["O", 0.3531, 0.1888, 0.564], ["O", 0.1541, 0.1589, 0.928], ["O", 0.3172, 0.4224, 0.7613], ["O", 0.0023, 0.4796, 0.5659], ["Nb", 0.0051, 0.1851, 0.9422], ["Nb", 0.0445, 0.5266, 0.9296], ["O", 0.3622, 0.6313, 0.6588], ["O", 0.0003, 0.9999, 0.5626], ["O", 0.6665, 0.1602, 0.9226], ["O", 0.7493, 0.8933, 0.7179], ["O", 0.513, 0.0177, 0.968], ["O", 0.8809, 0.055, 0.6643], ["O", 0.3141, 0.6479, 0.5649], ["Nb", 0.3705, 0.871, 0.6938], ["O", 0.3443, 0.1668, 0.9687], ["Ge", 0.4601, 0.5205, 0.7846], ["O", 0.9111, 0.7758, 0.6981], ["Ge", 0.5273, 0.7788, 0.6515], ["O", 0.6075, 0.639, 0.7627], ["O", 0.1385, 0.8419, 0.5656], ["Nb", 0.8341, 0.2912, 0.5907], ["O", 0.5029, 0.9899, 0.5641], ["O", 0.3517, 0.6922, 0.9686], ["O", 0.833, 0.1808, 0.5615], ["O", 0.8795, 0.7176, 0.6143], ["Nb", 0.6506, 0.0188, 0.8598], ["Nb", 0.0517, 0.7697, 0.6743], ["O", 0.5795, 0.7996, 0.6189], ["O", 0.0212, 0.0177, 0.9678], ["Nb", 0.6565, 0.5564, 0.943], ["O", 0.9363, 0.985, 0.6101], ["O", 0.5175, 0.922, 0.6664], ["O", 0.411, 0.9086, 0.6123], ["O", 0.0116, 0.3354, 0.9221], ["O", 0.0166, 0.9293, 0.6608], ["O", 0.6038, 0.3126, 0.7049], ["O", 0.4237, 0.1676, 0.6584], ["O", 0.1658, 0.2231, 0.6384], ["O", 0.3637, 0.0623, 0.9249], ["O", 0.4551, 0.0092, 0.7861], ["Nb", 0.4787, 0.1998, 0.7988], ["Nb", 0.9943, 0.8658, 0.5879], ["O", 0.8526, 0.7059, 0.565], ["O", 0.5944, 0.8725, 0.8898], ["O", 0.8156, 0.6506, 0.9674], ["O", 0.1499, 0.3225, 0.9681], ["O", 0.7304, 0.1993, 0.8651], ["Nb", 0.1884, 0.0117, 0.9421], ["O", 0.1701, 0.9654, 0.874], ["O", 0.1682, 0.958, 0.6121], ["O", 0.636, 0.4802, 0.6597]]}, "structure_after_r2scan": {"lattice_angstrom": [[9.228, 5.328, 0.0], [-9.228, 5.328, 0.0], [0.0, 0.0, 51.468]], "sites_fractional": [["Si", 0.9997, 0.4963, 0.5339], ["Si", 0.1602, 0.8348, 0.5344], ["Si", 0.9979, 0.9988, 0.531], ["Si", 0.168, 0.3312, 0.5312], ["Si", 0.3299, 0.6628, 0.5333], ["Si", 0.3344, 0.1683, 0.5323], ["Si", 0.5006, 0.4946, 0.533], ["Si", 0.6626, 0.8323, 0.5334], ["Si", 0.4968, 0.9957, 0.5326], ["Si", 0.6643, 0.3295, 0.5324], ["Si", 0.8354, 0.6723, 0.5336], ["Si", 0.8321, 0.1649, 0.5297], ["C", 0.1641, 0.6666, 0.5222], ["C", 0.3308, 0.9982, 0.5214], ["C", 0.1663, 0.1653, 0.52], ["C", 0.3346, 0.4994, 0.5206], ["C", 0.496, 0.8292, 0.5207], ["C", 0.5012, 0.3316, 0.5195], ["C", 0.6653, 0.6663, 0.5216], ["C", 0.8298, 0.9967, 0.5199], ["C", 0.6634, 0.1639, 0.5199], ["C", 0.8334, 0.4998, 0.5223], ["C", 0.9988, 0.8335, 0.5193], ["C", 0.0012, 0.3331, 0.5198], ["Si", 0.166, 0.6669, 0.4844], ["Si", 0.3325, 0.9993, 0.4841], ["Si", 0.1668, 0.1664, 0.4834], ["Si", 0.334, 0.5003, 0.4837], ["Si", 0.4989, 0.832, 0.4838], ["Si", 0.5005, 0.333, 0.4834], ["Si", 0.6664, 0.6667, 0.4842], ["Si", 0.8322, 0.9985, 0.4833], ["Si", 0.6652, 0.166, 0.4833], ["Si", 0.8336, 0.5003, 0.4843], ["Si", 1.0, 0.8331, 0.4834], ["Si", 0.0007, 0.334, 0.4833], ["C", 0.1667, 0.5, 0.4714], ["C", 0.3333, 0.8333, 0.4714], ["C", 0.1667, 1.0, 0.4714], ["C", 0.3333, 0.3333, 0.4714], ["C", 0.5, 0.6667, 0.4714], ["C", 0.5, 0.1667, 0.4714], ["C", 0.6667, 0.5, 0.4714], ["C", 0.8333, 0.8333, 0.4714], ["C", 0.6667, 1.0, 0.4714], ["C", 0.8333, 0.3333, 0.4714], ["C", 0.0, 0.6667, 0.4714], ["C", 0.0, 0.1667, 0.4714], ["Si", 0.1667, 0.5, 0.4346], ["Si", 0.3333, 0.8333, 0.4346], ["Si", 0.1667, 1.0, 0.4346], ["Si", 0.3333, 0.3333, 0.4346], ["Si", 0.5, 0.6667, 0.4346], ["Si", 0.5, 0.1667, 0.4346], ["Si", 0.6667, 0.5, 0.4346], ["Si", 0.8333, 0.8333, 0.4346], ["Si", 0.6667, 1.0, 0.4346], ["Si", 0.8333, 0.3333, 0.4346], ["Si", 0.0, 0.6667, 0.4346], ["Si", 0.0, 0.1667, 0.4346], ["C", 0.1667, 0.6667, 0.4224], ["C", 0.3333, 0.0, 0.4224], ["C", 0.1667, 0.1667, 0.4224], ["C", 0.3333, 0.5, 0.4224], ["C", 0.5, 0.8333, 0.4224], ["C", 0.5, 0.3333, 0.4224], ["C", 0.6667, 0.6667, 0.4224], ["C", 0.8333, 0.0, 0.4224], ["C", 0.6667, 0.1667, 0.4224], ["C", 0.8333, 0.5, 0.4224], ["C", 0.0, 0.8333, 0.4224], ["C", 0.0, 0.3333, 0.4224], ["Si", 0.1667, 0.6667, 0.3857], ["Si", 0.3333, 0.0, 0.3857], ["Si", 0.1667, 0.1667, 0.3857], ["Si", 0.3333, 0.5, 0.3857], ["Si", 0.5, 0.8333, 0.3857], ["Si", 0.5, 0.3333, 0.3857], ["Si", 0.6667, 0.6667, 0.3857], ["Si", 0.8333, 0.0, 0.3857], ["Si", 0.6667, 0.1667, 0.3857], ["Si", 0.8333, 0.5, 0.3857], ["Si", 0.0, 0.8333, 0.3857], ["Si", 0.0, 0.3333, 0.3857], ["C", 1.0, 0.5, 0.3736], ["C", 0.1667, 0.8333, 0.3736], ["C", 0.0, 0.0, 0.3736], ["C", 0.1667, 0.3333, 0.3736], ["C", 0.3333, 0.6667, 0.3736], ["C", 0.3333, 0.1667, 0.3736], ["C", 0.5, 0.5, 0.3736], ["C", 0.6667, 0.8333, 0.3736], ["C", 0.5, 1.0, 0.3736], ["C", 0.6667, 0.3333, 0.3736], ["C", 0.8333, 0.6667, 0.3736], ["C", 0.8333, 0.1667, 0.3736], ["Si", 1.0, 0.5, 0.3368], ["Si", 0.1667, 0.8333, 0.3368], ["Si", 0.0, 0.0, 0.3368], ["Si", 0.1667, 0.3333, 0.3368], ["Si", 0.3333, 0.6667, 0.3368], ["Si", 0.3333, 0.1667, 0.3368], ["Si", 0.5, 0.5, 0.3368], ["Si", 0.6667, 0.8333, 0.3368], ["Si", 0.5, 1.0, 0.3368], ["Si", 0.6667, 0.3333, 0.3368], ["Si", 0.8333, 0.6667, 0.3368], ["Si", 0.8333, 0.1667, 0.3368], ["C", 0.1667, 0.6667, 0.3245], ["C", 0.3333, 0.0, 0.3245], ["C", 0.1667, 0.1667, 0.3245], ["C", 0.3333, 0.5, 0.3245], ["C", 0.5, 0.8333, 0.3245], ["C", 0.5, 0.3333, 0.3245], ["C", 0.6667, 0.6667, 0.3245], ["C", 0.8333, 0.0, 0.3245], ["C", 0.6667, 0.1667, 0.3245], ["C", 0.8333, 0.5, 0.3245], ["C", 0.0, 0.8333, 0.3245], ["C", 0.0, 0.3333, 0.3245], ["H", 0.1667, 0.6667, 0.3037], ["H", 0.3333, 0.0, 0.3037], ["H", 0.1667, 0.1667, 0.3037], ["H", 0.3333, 0.5, 0.3037], ["H", 0.5, 0.8333, 0.3037], ["H", 0.5, 0.3333, 0.3037], ["H", 0.6667, 0.6667, 0.3037], ["H", 0.8333, 0.0, 0.3037], ["H", 0.6667, 0.1667, 0.3037], ["H", 0.8333, 0.5, 0.3037], ["H", 0.0, 0.8333, 0.3037], ["H", 0.0, 0.3333, 0.3037], ["Si", 0.0049, 0.5026, 0.9998], ["Si", 0.1706, 0.8378, 0.9997], ["Si", 0.0064, 0.0027, 0.9997], ["Si", 0.1697, 0.3336, 0.9997], ["Si", 0.3424, 0.6736, 0.9973], ["Si", 0.3394, 0.1678, 0.9998], ["Si", 0.5061, 0.5011, 0.9994], ["Si", 0.6705, 0.8362, 0.9992], ["Si", 0.5048, 0.9997, 0.9989], ["Si", 0.6711, 0.3345, 0.9994], ["Si", 0.8365, 0.666, 0.9998], ["Si", 0.8413, 0.1675, 0.9991], ["C", 0.1732, 0.6701, 0.0106], ["C", 0.3397, 0.0012, 0.012], ["C", 0.1725, 0.1689, 0.0122], ["C", 0.338, 0.5034, 0.0099], ["C", 0.5044, 0.8355, 0.0117], ["C", 0.5047, 0.3349, 0.0119], ["C", 0.6704, 0.6692, 0.0116], ["C", 0.8377, 0.0002, 0.0116], ["C", 0.6714, 0.1671, 0.0106], ["C", 0.8371, 0.5001, 0.012], ["C", 0.0021, 0.8337, 0.0118], ["C", 0.0041, 0.3357, 0.012], ["Si", 0.1684, 0.6674, 0.0482], ["Si", 0.3347, 0.0001, 0.0487], ["Si", 0.1677, 0.167, 0.0487], ["Si", 0.3341, 0.501, 0.0481], ["Si", 0.5003, 0.8336, 0.0485], ["Si", 0.5006, 0.3335, 0.0487], ["Si", 0.6674, 0.6674, 0.0485], ["Si", 0.834, 0.9997, 0.0485], ["Si", 0.6673, 0.1665, 0.0483], ["Si", 0.8338, 0.4997, 0.0487], ["Si", 1.0, 0.8333, 0.0486], ["Si", 0.0004, 0.3335, 0.0487], ["C", 0.1667, 0.5, 0.061], ["C", 0.3333, 0.8333, 0.061], ["C", 0.1667, 1.0, 0.061], ["C", 0.3333, 0.3333, 0.061], ["C", 0.5, 0.6667, 0.061], ["C", 0.5, 0.1667, 0.061], ["C", 0.6667, 0.5, 0.061], ["C", 0.8333, 0.8333, 0.061], ["C", 0.6667, 1.0, 0.061], ["C", 0.8333, 0.3333, 0.061], ["C", 0.0, 0.6667, 0.061], ["C", 0.0, 0.1667, 0.061], ["Si", 0.1667, 0.5, 0.0978], ["Si", 0.3333, 0.8333, 0.0978], ["Si", 0.1667, 1.0, 0.0978], ["Si", 0.3333, 0.3333, 0.0978], ["Si", 0.5, 0.6667, 0.0978], ["Si", 0.5, 0.1667, 0.0978], ["Si", 0.6667, 0.5, 0.0978], ["Si", 0.8333, 0.8333, 0.0978], ["Si", 0.6667, 1.0, 0.0978], ["Si", 0.8333, 0.3333, 0.0978], ["Si", 0.0, 0.6667, 0.0978], ["Si", 0.0, 0.1667, 0.0978], ["C", 0.1667, 0.6667, 0.1101], ["C", 0.3333, 0.0, 0.1101], ["C", 0.1667, 0.1667, 0.1101], ["C", 0.3333, 0.5, 0.1101], ["C", 0.5, 0.8333, 0.1101], ["C", 0.5, 0.3333, 0.1101], ["C", 0.6667, 0.6667, 0.1101], ["C", 0.8333, 0.0, 0.1101], ["C", 0.6667, 0.1667, 0.1101], ["C", 0.8333, 0.5, 0.1101], ["C", 0.0, 0.8333, 0.1101], ["C", 0.0, 0.3333, 0.1101], ["Si", 0.1667, 0.6667, 0.1468], ["Si", 0.3333, 0.0, 0.1468], ["Si", 0.1667, 0.1667, 0.1468], ["Si", 0.3333, 0.5, 0.1468], ["Si", 0.5, 0.8333, 0.1468], ["Si", 0.5, 0.3333, 0.1468], ["Si", 0.6667, 0.6667, 0.1468], ["Si", 0.8333, 0.0, 0.1468], ["Si", 0.6667, 0.1667, 0.1468], ["Si", 0.8333, 0.5, 0.1468], ["Si", 0.0, 0.8333, 0.1468], ["Si", 0.0, 0.3333, 0.1468], ["C", 1.0, 0.5, 0.1589], ["C", 0.1667, 0.8333, 0.1589], ["C", 0.0, 0.0, 0.1589], ["C", 0.1667, 0.3333, 0.1589], ["C", 0.3333, 0.6667, 0.1589], ["C", 0.3333, 0.1667, 0.1589], ["C", 0.5, 0.5, 0.1589], ["C", 0.6667, 0.8333, 0.1589], ["C", 0.5, 1.0, 0.1589], ["C", 0.6667, 0.3333, 0.1589], ["C", 0.8333, 0.6667, 0.1589], ["C", 0.8333, 0.1667, 0.1589], ["Si", 1.0, 0.5, 0.1957], ["Si", 0.1667, 0.8333, 0.1957], ["Si", 0.0, 0.0, 0.1957], ["Si", 0.1667, 0.3333, 0.1957], ["Si", 0.3333, 0.6667, 0.1957], ["Si", 0.3333, 0.1667, 0.1957], ["Si", 0.5, 0.5, 0.1957], ["Si", 0.6667, 0.8333, 0.1957], ["Si", 0.5, 1.0, 0.1957], ["Si", 0.6667, 0.3333, 0.1957], ["Si", 0.8333, 0.6667, 0.1957], ["Si", 0.8333, 0.1667, 0.1957], ["C", 0.1667, 0.6667, 0.2079], ["C", 0.3333, 0.0, 0.2079], ["C", 0.1667, 0.1667, 0.2079], ["C", 0.3333, 0.5, 0.2079], ["C", 0.5, 0.8333, 0.2079], ["C", 0.5, 0.3333, 0.2079], ["C", 0.6667, 0.6667, 0.2079], ["C", 0.8333, 0.0, 0.2079], ["C", 0.6667, 0.1667, 0.2079], ["C", 0.8333, 0.5, 0.2079], ["C", 0.0, 0.8333, 0.2079], ["C", 0.0, 0.3333, 0.2079], ["H", 0.1667, 0.6667, 0.2287], ["H", 0.3333, 0.0, 0.2287], ["H", 0.1667, 0.1667, 0.2287], ["H", 0.3333, 0.5, 0.2287], ["H", 0.5, 0.8333, 0.2287], ["H", 0.5, 0.3333, 0.2287], ["H", 0.6667, 0.6667, 0.2287], ["H", 0.8333, 0.0, 0.2287], ["H", 0.6667, 0.1667, 0.2287], ["H", 0.8333, 0.5, 0.2287], ["H", 0.0, 0.8333, 0.2287], ["H", 0.0, 0.3333, 0.2287], ["O", 0.958, 0.6196, 0.6471], ["O", 0.5666, 0.1998, 0.8102], ["Nb", 0.3418, 0.0099, 0.6254], ["O", 0.5616, 0.9007, 0.8231], ["Nb", 0.9929, 0.7425, 0.8916], ["O", 0.9972, 0.3142, 0.604], ["O", 0.3978, 0.9133, 0.8683], ["Ge", 0.9868, 0.0433, 0.6426], ["O", 0.6557, 0.3162, 0.5652], ["O", 0.564, 0.3581, 0.9237], ["O", 0.2683, 0.0086, 0.8248], ["O", 0.6436, 0.7134, 0.6661], ["O", 0.8687, 0.5542, 0.9177], ["O", 0.2498, 0.8765, 0.6594], ["Nb", 0.7457, 0.853, 0.904], ["O", 0.0266, 0.4087, 0.6558], ["O", 0.0622, 0.6762, 0.864], ["O", 0.8138, 0.4161, 0.6104], ["O", 0.3585, 0.5869, 0.796], ["Ge", 0.4194, 0.144, 0.7258], ["Nb", 0.5617, 0.7202, 0.7389], ["O", 0.6662, 0.6688, 0.9234], ["O", 0.5298, 0.8159, 0.7647], ["O", 0.8605, 0.1644, 0.9676], ["Nb", 0.8079, 0.8404, 0.6851], ["O", 0.4187, 0.7424, 0.7173], ["Nb", 0.5379, 0.1811, 0.9386], ["O", 0.7227, 0.9239, 0.872], ["O", 0.5774, 0.4441, 0.6089], ["Nb", 0.1786, 0.4744, 0.5862], ["O", 0.2575, 0.7457, 0.8236], ["O", 0.1722, 0.8589, 0.9685], ["O", 0.6978, 0.0887, 0.6066], ["O", 0.4444, 0.1687, 0.758], ["Nb", 0.7564, 0.5354, 0.6253], ["O", 0.0062, 0.507, 0.9679], ["Nb", 0.4082, 0.7942, 0.7998], ["O", 0.1463, 0.6897, 0.6955], ["O", 0.8339, 0.7582, 0.8831], ["Nb", 0.2279, 0.8648, 0.8501], ["O", 0.5023, 0.473, 0.5643], ["O", 0.4526, 0.1692, 0.6047], ["O", 0.6608, 0.8403, 0.9668], ["Nb", 0.3007, 0.375, 0.7168], ["O", 0.2877, 0.1884, 0.7154], ["Ge", 0.4998, 0.3197, 0.5814], ["O", 0.6673, 0.3348, 0.9672], ["Nb", 0.5096, 0.319, 0.6741], ["O", 0.3732, 0.9772, 0.7114], ["O", 0.4803, 0.5427, 0.7158], ["O", 0.6521, 0.8444, 0.5656], ["Nb", 0.1867, 0.4119, 0.6577], ["O", 0.1603, 0.3818, 0.6977], ["O", 0.2594, 0.4848, 0.6177], ["O", 0.1792, 0.3397, 0.5637], ["O", 0.3786, 0.3809, 0.675], ["O", 0.163, 0.6563, 0.918], ["O", 0.0424, 0.8502, 0.9234], ["Ge", 0.5206, 0.8399, 0.9482], ["O", 0.5249, 0.5031, 0.9675], ["O", 0.3799, 0.312, 0.7956], ["Nb", 0.5675, 0.9076, 0.592], ["O", 0.8697, 0.0087, 0.9224], ["O", 0.3438, 0.187, 0.5637], ["O", 0.1561, 0.1537, 0.9279], ["O", 0.2706, 0.3918, 0.7523], ["O", 0.0041, 0.4747, 0.5664], ["Nb", 0.0156, 0.1894, 0.9434], ["Nb", 0.0093, 0.5096, 0.9312], ["O", 0.3373, 0.6287, 0.6632], ["O", 0.9952, 0.9979, 0.5628], ["O", 0.6578, 0.1525, 0.921], ["O", 0.7361, 0.8447, 0.719], ["O", 0.5137, 0.994, 0.9652], ["O", 0.8447, 0.0091, 0.6654], ["O", 0.3162, 0.644, 0.5659], ["Nb", 0.351, 0.818, 0.6923], ["O", 0.3462, 0.1584, 0.9682], ["Ge", 0.3915, 0.4615, 0.78], ["O", 0.8912, 0.7266, 0.6944], ["Ge", 0.5124, 0.7512, 0.6516], ["O", 0.5575, 0.5822, 0.7633], ["O", 0.1362, 0.8415, 0.5659], ["Nb", 0.8262, 0.2719, 0.5906], ["O", 0.5005, 0.9826, 0.5644], ["O", 0.3661, 0.6972, 0.9647], ["O", 0.8309, 0.1713, 0.5612], ["O", 0.854, 0.7231, 0.6134], ["Nb", 0.5956, 0.9839, 0.8577], ["Nb", 0.0513, 0.7515, 0.6712], ["O", 0.5634, 0.7766, 0.6191], ["O", 0.0236, 0.017, 0.968], ["Nb", 0.6716, 0.5293, 0.9435], ["O", 0.9427, 0.9933, 0.6108], ["O", 0.5186, 0.8966, 0.669], ["O", 0.3978, 0.884, 0.6118], ["O", 0.0089, 0.333, 0.9226], ["O", 0.0077, 0.9151, 0.6629], ["O", 0.5641, 0.2715, 0.7063], ["O", 0.4318, 0.1532, 0.6551], ["O", 0.1327, 0.2162, 0.6472], ["O", 0.3523, 0.0394, 0.9249], ["O", 0.3756, 0.9323, 0.785], ["Nb", 0.4024, 0.1331, 0.7962], ["Nb", 0.9903, 0.8651, 0.5875], ["O", 0.852, 0.7026, 0.5648], ["O", 0.5599, 0.8467, 0.9131], ["O", 0.823, 0.647, 0.9681], ["O", 0.1553, 0.3221, 0.968], ["O", 0.6839, 0.1673, 0.858], ["Nb", 0.183, 0.0023, 0.9434], ["O", 0.1372, 0.9242, 0.8758], ["O", 0.1586, 0.9444, 0.613], ["O", 0.6785, 0.4666, 0.6595]]}, "definitions": "The barrier for holes is the channel's valence edge less the insulator's, and that for electrons is the insulator's conduction edge less the channel's. By our own rule, the glass's valence edge passes over one filled level for every 20 anions, which in oxides usually puts it 0.2 to 0.7 eV under the highest, and with nitrogen can put it further. Its conduction edge passes over up to as many empty levels that are spread over fewer than ten atoms.", "run_times": ["r²SCAN and HSE06 on the channel's crystal (8 atoms): 8 s on 16 vCPUs (Intel Xeon).", "melt, quench and vibrations of the glass with PET-MAD, 6 runs (102 atoms): 1,101 to 1,796 s each on 4 vCPUs (AMD EPYC, Intel Xeon).", "r²SCAN relaxation of the glass in the DFT code, 6 runs (102 atoms): 315 to 978 s each on 16 vCPUs (AMD EPYC, Intel Xeon).", "levels of the glass in the DFT code, once with HSE06 and twice with dielectric-dependent PBE0, 6 runs (102 atoms): 487 to 1,802 s each on 16 vCPUs (Intel Xeon).", "melt and quench of the insulator on the channel with PET-MAD, 10 runs (282 atoms): 559 to 1,626 s each on 16 vCPUs (AMD EPYC, Intel Xeon).", "r²SCAN relaxation of the stack in the DFT code, 10 runs (378 atoms): 325 to 1,506 s each on 16 vCPUs (Intel Xeon)."]}